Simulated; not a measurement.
{"formula": "Sr2CuO2F2", "space_group": "I4/mmm", "property": "refractive index and optical absorption", "method": {"name": "r²SCAN by independent particles, moved to HSE06's gap, without excitons, local fields, phonons or spin–orbit coupling", "program": "dft", "known_error": "We have no test on magnets, and in our tests on 54 other crystals with direct gaps over 1.2 eV, it missed the refractive index measured below the gap by 3% on average."}, "notes": ["The onsets share the error of HSE06's gap. In our tests on nine magnetic oxides of copper, HSE06's gap was always wider than the measured one, by 1.4 eV on average.", "The remaining notes are on the crystal's structure and ground state.", "r²SCAN can choose the wrong magnetic order, or give one to a crystal that really has none."], "caution": "Some of these results are doubtful; see the notes after them.", "values": {"refractive_index_at_long_wavelengths": 1.99, "electronic_permittivity": 3.98, "refractive_index_at_589_nm": 2.16, "refractive_index_at_589_nm_by_polarisation": {"across c": 2.37, "along c": 1.67}, "birefringence_at_long_wavelengths": 0.483, "birefringence_at_589_nm": 0.698, "abbe_number": null, "onset_of_direct_absorption_at_1_per_μm_eV": 3.25, "onset_above_band_gap_eV": 1.02, "onset_of_direct_absorption_at_10_per_μm_eV": 3.25, "direct_absorption_at_589_nm_per_μm": 0, "efficiency_of_an_ideal_solar_cell_0.5_μm_thick_by_direct_absorption_percent": 1.6}, "structure": {"cell": {"a": 3.957, "c": 12.812}, "sites": [["Sr", "4e", 0, 0, 0.3658], ["Cu", "2a", 0, 0, 0], ["O", "4c", 0, 0.5, 0], ["F", "4d", 0, 0.5, 0.25]], "relaxed_in": "r²SCAN", "starting_structure": "a calculated one from the Materials Project"}, "ground_state": {"method": "r²SCAN", "program": "dft", "energy_above_hull_meV_per_atom": 22, "magnetic_order": "antiferromagnetic"}, "notes_on_the_results": {"notes": ["Every transition is moved up by 2.12 eV, which makes the least direct gap 3.25 eV, as in HSE06. The band gap in HSE06 is 2.23 eV, and without phonons nothing is absorbed between the two.", "The transition across r²SCAN's least direct gap is forbidden or nearly so: its Kane energy 2|p|²/m is under 0.01 eV. The first transition at that point whose mean Kane energy is 1 eV or more lies 2.44 eV higher. But absorption is strong just above that gap, so the transition across the least direct gap doesn't describe the edge.", "Some polarisation reaches 1 per μm at 3.25 eV, and at 6.90 eV all of them do, a spread of 3.65 eV. By axis, it is first reached at 3.25 eV across c and 6.90 eV along c.", "Up to 10 eV, the mean ε₂, smoothed, has 5 peaks, of which the lowest in energy and the most prominent are 12 at 3.4 eV, 1.2 at 4.7 eV, 2.1 at 6.3 eV and 1.4 at 8.4 eV.", "The mean index rises by 0.1981 from 656 to 486 nm, for an Abbe number of 5.9, which doesn't count, since with phonons the crystal would absorb some of that light across its indirect gap.", "Sunlight (AM1.5G) offers 10.0 mA/cm² above the band gap of 2.23 eV, of which a film 500 nm thick on a mirror, with no reflection at its front, absorbs 0.9 by direct transitions. With only the radiative loss of a perfect absorber with that gap, a film's efficiency would be 1.6%. With so indirect a gap a real film also absorbs with a phonon's help, as silicon does, and could be far more efficient. That is as uncertain as the absorption near the edge.", "The shift exceeds the gap that it corrects, so the strength of the absorption near the edge is uncertain. Where that absorption is strong, the index is uncertain too, even at long wavelengths. In a magnet one shift for all transitions is crude, and those within an ion's own shell, which colour many such crystals, are missing.", "The remaining notes are on the crystal's structure and ground state.", "Without a U, the gap in r²SCAN of a compound with moments on an open d shell can be several times too narrow."]}, "run_times": {"this_property": ["HSE06 single point with band energies (14 atoms, 36 k-points, bands at 5 k-points, spin-polarised): 63 s on 16 vCPUs (AMD EPYC).", "r²SCAN single point with independent-particle optics, 2 runs (14 atoms, 200 k-points, spin-polarised): 3.6 min (1 k-point for the optics, 39 empty bands) and 20 min (64 empty bands) on 16 vCPUs.", "Together these used 6.6 vCPU-hours."]}}